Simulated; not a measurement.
{"formula": "NaNiIrO4", "space_group": "Imma", "property": "Mössbauer parameters", "of": {"nucleus": "193Ir"}, "method": {"name": "r²SCAN", "program": "dft", "known_error": "These runs use the DFT code's usual PAW data, as the ground state did."}, "notes": ["The hyperfine field rests on the calculated magnetic order, leaves out its orbital and dipolar parts, which can be as large, and isn't given as a value. It has hardly been tested at this nucleus, and may be several times off.", "Spin–orbit coupling is left out, which can move the gradients at and beside Ir. In our tests it moved some heavy elements' by next to nothing, and Bi's in Bi₂Se₃ by over half.", "The gradients are those of the magnetic state, whose order, uneven filling of the orbitals or slight distortion can give a site a gradient or an asymmetry that the structure's symmetry forbids.", "The gradient at Ir depends on how its open d shell is filled, which spin–orbit coupling, left out here, can change. In our tests on four salts of Fe with nearly degenerate d orbitals, the splittings were mostly 1.6 to 3 times too large.", "The remaining notes are on the crystal's structure and ground state.", "The magnetic orders were compared without spin–orbit coupling, which is strong on Ir, and can change which is lowest.", "r²SCAN+U can choose the wrong magnetic order, or give one to a crystal that really has none."], "caution": "Some of these results are doubtful; see the notes after them.", "values": {"sites": {"Ir": {"isomer_shift_mm_per_s": 0.09, "quadrupole_splitting_mm_per_s": -1.45, "Vzz_1e21_V_per_m2": -9.39, "asymmetry": 0.04, "Vzz_axis": "along b", "contact_hyperfine_field_T": null}}}, "structure": {"cell": {"a": 6.151, "b": 6.295, "c": 8.632}, "sites": [["Na", "4e", 0, 0.25, 0.6374], ["Ni", "4c", 0.25, 0.25, 0.25], ["Ir", "4a", 0, 0, 0], ["O", "8h", 0, 0.0407, 0.2206], ["O", "8i", 0.2041, 0.25, 0.003]], "relaxed_in": "r²SCAN+U (U = 2.4 eV on Ni)", "starting_structure": "a calculated one from the Alexandria database"}, "ground_state": {"method": "r²SCAN+U", "program": "dft", "energy_above_hull_meV_per_atom": 36, "magnetic_order": "ferrimagnetic"}, "notes_on_the_results": {"notes": ["The parameters are for atoms at rest. Velocities are for the γ ray of 73 keV. They are calculated without the U, on the structure and in the magnetic order that r²SCAN+U gave. The splitting has the sign of eQVzz, for the ground level's tabulated quadrupole moment Q of +751 mb (Stone, IAEA, INDC(NDS)-0833, 2021).", "At Ir the calculation gives a contact hyperfine field of size 39.0 T.", "By Löwdin's projections in the DFT code, Ir's d orbitals hold 6.81 electrons, and dxy + dx²−y² − (dxz + dyz)/2 − dz² is +0.02, with z along the axis of Vzz. These counts move charge from anions to cations, so they compare only between sites with like neighbours, and to about 0.03 electron. A positive imbalance makes Vzz more positive, but uneven p orbitals, which aren't counted, often outweigh it.", "The isomer shift is against Ir metal, from the density at the nucleus by a straight line that is fitted to the measured shifts of 7 sites. So few sites make the known error itself unsure, and five of them are complex ions, which we calculated in salts of our own choice.", "By the DFT code in r²SCAN the crystal is a metal, with moments of up to 1.44 μB, so these values are of another state than the DFT code's in r²SCAN+U.", "The remaining notes are on the crystal's structure and ground state.", "The electrons with a U may settle in several states, and this is the lowest that a search found in this cell.", "The crystal has moments on Ir, which has no U, and in our tests on such compounds the gap in r²SCAN+U was typically a third of HSE06's.", "We don't give the band gap with spin–orbit coupling, which is in doubt."]}, "run_times": {"this_property": ["r²SCAN single point with electric field gradients (14 atoms, 1,152 k-points, spin-polarised): 54 s on 16 vCPUs (Intel Xeon).", "r²SCAN single point with electric field gradients on a coarser k-mesh as a check (14 atoms, 8×8×8 k-mesh, spin-polarised): 1.9 min on 4 vCPUs (Intel Xeon).", "r²SCAN single point (14 atoms, 4×4×4 k-mesh, spin-polarised): 30 s on 4 vCPUs (Intel Xeon).", "r²SCAN single point, 2 runs (14 atoms, 8×8×8 k-mesh, spin-polarised): 33 to 36 s each on 16 vCPUs (Intel Xeon).", "Together these used 42 vCPU-minutes."]}}